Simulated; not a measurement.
{"formula": "Rb2CaNp3O12", "space_group": "C2/m", "property": "magnetic ground state among collinear orders", "method": {"name": "r²SCAN", "program": "dft", "known_error": "On compounds of Ce, Yb and the actinides in our tests, it told rightly whether a magnet has a net moment or is an antiferromagnet in 29 of 41, and gave moments to 30 of 43 that have no magnetic order."}, "notes": ["The moments are spins alone, and a site's is that within a sphere whose radius is about 0.4 of its atom's shortest bond.", "A label such as Np2 counts that element's sites, in the structure's order.", "The values with spin–orbit coupling rest on a further run, with no atom moved and the spins started along c. All the others leave it out.", "The polarisation is averaged over about 0.1 eV.", "A partly filled 5f shell has several states in r²SCAN, and a calculation can end in one that is up to 0.1 eV per atom above the lowest, with another gap and another ranking of the magnetic orders. An order of the 5f electrons can distort a crystal far more here than it really does: in our tests it strained a cubic one by 3.5%.", "The moments on neptunium are the spins alone, without the orbital moment, which opposes the spin and is usually as large or larger. The real moments on neptunium, and their order, may be quite different, or they may vanish.", "r²SCAN can give a metal moments that are too large, or that the real one lacks, and can choose the wrong order."], "caution": "Some of these results are doubtful; see the notes after them.", "structure": {"cell": {"a": 12.905, "b": 7.983, "c": 7.672, "beta": 122}, "sites": [["Rb", "4i", 0.4028, 0, 0.659], ["Ca", "2a", 0, 0, 0], ["Np", "2c", 0, 0, 0.5], ["Np", "4e", 0.25, 0.25, 0], ["O", "4i", 0.0762, 0, 0.3511], ["O", "4i", 0.3068, 0, 0.0819], ["O", "8j", 0.1173, 0.1888, 0.6886], ["O", "8j", 0.1321, 0.2237, 0.068]], "relaxed_in": "r²SCAN", "starting_structure": "a calculated one from the Alexandria database"}, "values": {"magnetic_order": "ferromagnetic", "kind_of_order_is_decided_in_this_method": false, "net_moment_μB_per_formula_unit": 1.0, "magnetisation_T": 0.035, "site_moments_μB": {"Np2": 0.45, "O2": -0.03}, "spin_polarisation_at_fermi_level_percent": 100, "whole_band_gap_of_the_insulating_spin_eV": 1.16, "with_spin_orbit": {"sizes_of_spin_moments_μB": {"Np": {"from": 0.01, "to": 0.39}}, "net_spin_moment_μB_per_formula_unit": 0.89}, "without_it_on_the_same_k_points": {"sizes_of_spin_moments_μB": {"Np": {"from": 0.01, "to": 0.45}}, "net_spin_moment_μB_per_formula_unit": 1.0}, "list_of_orders": [{"order": "parallel spins with other moments on Np", "energy_meV_per_magnetic_atom": -4.7}, {"order": "spins opposed in none of the Np–Np pairs at 4.00 Å and all at 6.45 Å", "energy_meV_per_magnetic_atom": -4.7}, {"order": "spins opposed in all of the Np–Np pairs at 4.00 Å and all at 6.45 Å", "energy_meV_per_magnetic_atom": -0.9}, {"order": "spins opposed in all of the Np–Np pairs at 4.00 Å and none at 6.45 Å", "energy_meV_per_magnetic_atom": -0.9}, {"order": "parallel spins", "energy_meV_per_magnetic_atom": 0}]}, "ground_state": {"method": "r²SCAN", "program": "dft", "energy_above_hull_meV_per_atom": 73}, "notes_on_the_results": {"notes": ["By their coarse meshes of k-points, the list's energies can be several meV off.", "The crystal's relaxation began in space group R-3m with 18 atoms in the primitive cell, and didn't keep that symmetry.", "The magnetic order is undecided, since the lowest states are too close to rank with confidence. One of them has opposed spins and no net moment, and the values are for another. The pairs that O bridges at over 140° are Np–O–Np at 3.99 Å (143°).", "This is the lowest state found from seven collinear starts. The list's distances and energies, per magnetic atom, are from rougher runs with fewer k-points, on the structure relaxed from parallel spins. The lowest of them is this state. The list leaves out the state without moments, which lies at +112. The atoms that count as magnetic here are 2/3 of the Np.", "The ground state's Fermi level lies less than 0.1 eV above a gap of about 0.7 eV, with 1 electron between them for every 18 atoms, and less than 0.1 eV below a gap of about 0.4 eV, with 1 hole between them for every 18 atoms. It is a half-metal, with its gap in the minority spin. r²SCAN puts the filled 5f levels of neptunium too high and the empty ones too low, which can close a gap, and then makes its magnetic order and spin polarisation unreliable. Such salts are usually insulators, so the real crystal may well have a gap."]}}